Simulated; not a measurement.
{"formula": "TiPd3", "space_group": "Pm-3m", "property": "core-level shift in X-ray photoemission", "of": {"line": "Ti 2p", "reference": "titanium, in space group 194"}, "method": {"name": "r²SCAN without spin–orbit coupling, with a core electron lifted to the Fermi level on one atom in a supercell of 32 atoms, and the valence electrons relaxed (ΔSCF). Our own script subtracts the reference crystal's result", "program": "VASP 6.6.1", "known_error": "In our tests on 43 lines of metals it missed the measured shifts by 0.3 eV on average, and Pd's and Pt's in intermetallics were about 0.6 too high."}, "notes": ["A positive shift is a higher binding energy than the reference's. The initial-state part is from the level's depth in the ground state, and the screening part is positive where the hole is screened less well than in the reference. Satellites, vibrations and surfaces are left out.", "The level's depth is from the crystal's own cell, and the screening part from two runs of the supercell with the same settings, with the hole and without. There the hole's atom is a species of its own, and the others may have softer PAW files.", "The reference was calculated at its measured structure.", "The remaining notes are on the crystal's structure and ground state.", "A real form can lie above another if it is made at high pressure or temperature. DFT can also misrank two forms, as r²SCAN puts rutile above anatase, and hcp Co above bcc."], "caution": "The crystal's structure or ground state is in some doubt; see the notes after the results.", "values": {"binding_energy_from_the_fermi_level_eV": 455.15, "binding_energy_shift_eV": 1.35, "initial_state_part_eV": 1.73, "screening_part_eV": -0.38, "counted_from": "the Fermi level", "reference_counted_from": "the Fermi level"}, "structure": {"cell": {"a": 3.893}, "sites": [["Ti", "1a", 0, 0, 0], ["Pd", "3c", 0, 0.5, 0.5]], "relaxed_in": "r²SCAN", "starting_structure": "a calculated one from the Materials Project"}, "ground_state": {"method": "r²SCAN", "program": "our DFT code", "energy_above_hull_meV_per_atom": 9, "magnetic_order": "none"}, "notes_on_the_results": {"notes": ["The remaining notes are on the crystal's structure and ground state.", "The crystal lies 9 meV per atom above another structure of this formula, one from the Materials Project in space group P6_3/mmc."]}, "run_times": {"this_property": ["VASP, r²SCAN ground state with its core levels, 2 runs: 32 s (4 atoms, 3,456 k-points) and 37 s (2 atoms, 6,776 k-points) on 16 vCPUs (AMD EPYC).", "VASP, r²SCAN ΔSCF core-level binding energy from a ground state and a core-hole run, 2 runs: 6.7 min (32 atoms, 54 k-points) and 8.3 min (36 atoms, 4×4×4 k-mesh) on 16 vCPUs (AMD EPYC).", "Together these used 4.3 vCPU-hours.", "Its runs, timed or not, include those on its reference."]}}